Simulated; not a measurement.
{"material": "amorphous Zr₅₀Ti₃₉Nb₁₁ oxide", "nominal_atomic_percent": {"Nb": 3.6, "O": 67.27, "Ti": 12.77, "Zr": 16.37}, "how_its_cells_were_made": "The learned potential PET-MAD-S 1.6 cooled 6 melts of about 101 atoms (starting temperature 3400 to 3800 K) at 75 to 84 K/ps, with its pressure corrected to DFT's, to 45% of their starting temperature, and then to 300 K in a few ps. VASP, in r²SCAN+rVV10 without spin, then relaxed each glass's atoms and volume at 0 K. Springs kept the hot anions from pairing. So fast a quench leaves more disorder than a real glass has, and the composition may really crystallise or unmix.", "cell": "Number 4 of 6. One cell's values scatter about the glass's.", "atoms_in_the_cell": {"Nb": 2, "O": 65, "Ti": 13, "Zr": 17}, "structure": {"method": "A learned potential's quench, last relaxed in r²SCAN+rVV10 by our DFT code.", "cubic_cell_side_angstrom": 10.413, "positions_angstrom": {"Nb": [[6.79, 8.95, 6.11], [3.47, 6.0, 5.82]], "O": [[0.61, 3.21, 1.92], [8.56, 8.77, 5.64], [4.69, 2.72, 6.34], [8.52, 2.02, 6.54], [5.02, 6.18, 3.2], [1.45, 4.21, 10.03], [2.66, 9.22, 0.66], [3.37, 6.69, 10.41], [10.34, 4.05, 7.26], [1.35, 6.73, 6.15], [1.59, 9.34, 8.84], [6.85, 3.46, 10.31], [10.3, 9.17, 3.35], [0.28, 6.1, 1.18], [4.69, 9.06, 2.58], [8.37, 2.1, 2.97], [5.8, 6.1, 0.83], [7.93, 8.95, 2.58], [7.04, 3.68, 7.77], [9.86, 0.88, 4.75], [10.18, 3.8, 4.53], [6.9, 2.98, 4.81], [1.88, 7.56, 2.56], [8.52, 4.21, 1.57], [2.83, 4.42, 2.11], [3.34, 7.11, 7.76], [2.07, 2.45, 5.35], [3.41, 3.13, 8.8], [5.73, 1.63, 8.57], [2.65, 5.11, 4.49], [4.75, 0.88, 3.61], [6.18, 8.67, 0.33], [5.99, 8.28, 4.5], [8.97, 6.51, 7.4], [8.29, 6.95, 0.8], [10.27, 6.67, 4.15], [1.6, 1.08, 10.32], [6.12, 7.68, 7.34], [9.47, 0.58, 1.53], [2.6, 9.86, 3.97], [7.24, 0.5, 4.45], [2.75, 4.66, 7.0], [0.99, 6.73, 8.92], [2.62, 1.91, 2.49], [3.4, 7.86, 5.18], [5.64, 3.69, 2.75], [0.82, 9.18, 6.32], [5.04, 5.28, 8.56], [8.02, 0.77, 9.93], [10.2, 1.16, 8.2], [4.57, 9.42, 9.01], [4.38, 3.9, 0.29], [7.64, 6.38, 3.14], [4.12, 1.0, 0.32], [9.4, 9.04, 8.57], [2.92, 0.89, 7.68], [6.55, 1.22, 1.52], [7.39, 10.36, 7.3], [9.1, 4.95, 9.6], [7.17, 6.49, 9.19], [9.65, 2.58, 10.27], [7.99, 5.21, 5.55], [5.36, 5.54, 5.8], [5.2, 10.25, 5.98], [0.02, 8.5, 0.53]], "Ti": [[3.0, 0.06, 9.26], [10.3, 4.37, 0.75], [4.4, 9.42, 4.49], [8.91, 10.4, 3.23], [1.64, 7.95, 7.68], [1.79, 7.61, 0.82], [3.02, 2.56, 6.89], [4.53, 4.93, 1.88], [7.49, 5.21, 0.36], [5.38, 3.42, 9.08], [8.27, 2.12, 1.04], [6.26, 1.75, 3.32], [8.92, 2.49, 4.74]], "Zr": [[2.59, 2.78, 0.59], [9.49, 7.42, 2.43], [2.83, 5.24, 8.96], [1.73, 3.41, 3.65], [3.24, 0.04, 2.12], [10.01, 5.55, 5.91], [6.53, 5.03, 4.12], [9.13, 3.04, 8.32], [10.16, 0.08, 9.99], [9.34, 7.17, 9.4], [5.2, 7.42, 9.4], [6.27, 7.74, 2.27], [1.34, 8.21, 4.52], [6.05, 0.23, 10.12], [6.39, 1.66, 6.54], [9.53, 10.33, 6.74], [6.97, 5.69, 7.29]]}}, "density": {"method": "The volume that VASP's r²SCAN+rVV10 gave after the learned potential's quench.", "known_error": "It was 4% from the measured density (root mean square) in 45 oxide glasses and dense films.", "g_per_cm3": 5.0}, "thermal_conductivity": {"method": "Calculated by the harmonic theory of Allen and Feldman, in r²SCAN+rVV10 without spin, by our plane-wave PAW DFT code. That relaxed the cell's atoms again at its volume, to 0.003 eV/Å, and found its force constants by perturbation theory, at 500 eV and Γ. They were interpolated to 4×4×4 wavevectors, with the long-ranged forces of the Born charges. A mode's diffusivity sums its couplings to the others by the heat flux, and we gave that sum's delta function a Gaussian's standard deviation of 1.2 meV, which is four spacings of the lower half of the modes. The modes have Bose–Einstein statistics, and the structure is frozen at every temperature. Anharmonicity, the long free paths of sound waves, any electrons' heat and a film's interfaces are left out.", "known_error": "It usually reads low, and it failed its check on films. For about 55 bulk oxide glasses at room temperature, it gave a median 0.8 of the measured value, and 0.65 to 1.1 for eight in ten. About a quarter of those were measured as diffusivities, which we multiplied by our own heat capacities. For 19 oxide and nitride films the median was 0.8 too, but that range was 0.5 to 1.6, and it predicted the changes between one laboratory's films no better than assuming none. In–Zn and In–Ga–Zn oxides read 0.45 to 0.75, and no oxide of Hf or Zr could be checked. Other temperatures are nearly unchecked, and the cold values can be much lower still, as Si₃N₄'s was at 100 K.", "at_300_k_w_per_m_k": 1.07, "along_x_y_and_z_at_300_k_w_per_m_k": [1.03, 1.05, 1.13], "by_temperature_w_per_m_k": {"100 K": 0.472, "150 K": 0.697, "200 K": 0.864, "250 K": 0.985, "300 K": 1.07, "400 K": 1.18, "500 K": 1.24, "600 K": 1.28}}, "dielectric_response": {"method": "Perturbation theory in r²SCAN+rVV10 by our DFT code, on a shifted 2×2×2 mesh, with the ions' part from the harmonic modes at Γ. One soft mode can dominate that part in a cell.", "known_error": "These weren't themselves checked against measurements. In 356 oxide cells both constants were a median 2% above those of a method in VASP, whose static constant erred by about 25% against measured oxides. That one was 1.6 to 1.8 times too high for five of nine films with much La or Zr, and only 0.4 to 0.6 of the four highest measured constants, those of Nb₂O₅, SrTa₂O₆, LaLuO₃ and a bismuth borate.", "electronic_dielectric_constant": 5.2, "static_dielectric_constant": 34.2, "mean_born_charges_e": {"Nb": 5.77, "O": -2.59, "Ti": 4.97, "Zr": 5.41}}, "run_times": ["r²SCAN+rVV10 relaxation, perturbation theory with a field and Allen–Feldman sums in our DFT code (97 atoms): 466 s on 16 vCPUs (AMD EPYC)."]}